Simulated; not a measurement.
{"material": "amorphous P₀.₇Al₀.₃O₂.₂ on GaN", "family": "amorphous insulators on GaN and silicon carbide", "design": {"channel": "GaN", "host": "P", "guest": "Al", "share": 0.3, "nitrogen": 0}, "what": "one periodic stack of amorphous P₀.₇Al₀.₃O₂.₂ and GaN(0001), with two interfaces", "formula": "Al11Ga120H18N120O88P25", "method": "Quenched from the melt with the learned potential PET-MAD, and partly relaxed in r²SCAN with the channel's inner planes held. The barriers use this stack's line-up, HSE06 edges for the channel, and dielectric-dependent PBE0 edges for the vibrating glass. The channel is two mirrored halves, whose backs are capped with hydrogen and face each other across a gap.", "check_against_measurements": {"summary": "Barriers for holes were compared with 18 photoemission values from three groups, mostly of simple oxides on GaN. A change of insulator within one group's values was 0.63 eV off, against 1.03 eV for predicting no change, but among the metal oxides alone it was hardly better than predicting no change. Barriers for electrons failed the same check (1.6 eV off, no better than no change), and oxynitrides, the interface's own dipole and the other properties are unchecked.", "properties": {"barrier for holes": {"bar": "missed, with an error in a change of 0.63 eV, where 0.5 was allowed and predicting no change gives 1.03", "least_change_taken_as_resolved": "0.65 eV"}}, "failed": {"barrier for electrons": "an error in a change of 1.63 eV, against a bar of 0.50 and 1.60 for predicting no change"}}, "known_limit": "Against 12 measured cases on GaN and SiC, ten of this method's conduction edges were within about 0.8 eV, as often high as low. MgO's was about 3 eV too low, and that of an oxide of Al and Ti 1.5 eV too high. So a change in the barrier for electrons between insulators was no better than predicting none.", "caveats": ["By our own rule, a cell is partly crystallised if its cations' strongest Bragg peak is over half a perfect crystal's. Glassy ones have 0.15 to 0.4 of it, and some lie between.", "The hybrid's gaps of these glasses can miss those of real films by about 2 eV either way. Silica's is 9.9 eV against a measured 8.9 (Afanas'ev and Stesmans, 2000), and MgO's barriers on GaN are 2.3 eV for holes and 0.1 for electrons, against a measured 1.2 and 2.8 (Supardan and colleagues, 2019)."], "quench_ps": 13.8, "partly_crystallised": false, "strongest_bragg_peak_of_the_cations": 0.298, "barriers_ev": {"electrons": 4.226, "holes": 1.764}, "r2scan_gap_at_one_k_point_ev": 1.724, "largest_force_left_ev_angstrom": 0.154, "structure_from_learned_potential": {"lattice_angstrom": [[9.567, 5.524, 0.0], [-9.567, 5.524, 0.0], [0.0, 0.0, 47.635]], "sites_fractional": [["Ga", 0.0007, 0.5042, 0.5888], ["Ga", 0.1715, 0.8352, 0.5855], ["Ga", 0.0024, 0.9971, 0.5903], ["Ga", 0.1686, 0.3383, 0.5879], ["Ga", 0.3416, 0.6714, 0.5903], ["Ga", 0.3334, 0.1677, 0.5874], ["Ga", 0.5045, 0.5027, 0.5872], ["Ga", 0.6611, 0.8298, 0.5861], ["Ga", 0.5011, 0.0084, 0.5871], ["Ga", 0.6749, 0.3398, 0.5881], ["Ga", 0.8367, 0.679, 0.5938], ["Ga", 0.8367, 0.1682, 0.5896], ["N", 0.1705, 0.6674, 0.5754], ["N", 0.3358, 0.0054, 0.5736], ["N", 0.1658, 0.1685, 0.5767], ["N", 0.3372, 0.5031, 0.5753], ["N", 0.4964, 0.842, 0.5741], ["N", 0.5035, 0.3336, 0.5759], ["N", 0.6691, 0.6667, 0.5734], ["N", 0.835, 0.9996, 0.5772], ["N", 0.6729, 0.1712, 0.5756], ["N", 0.8371, 0.511, 0.5767], ["N", 0.0012, 0.8349, 0.575], ["N", 0.9989, 0.3339, 0.5752], ["Ga", 0.1674, 0.6662, 0.5345], ["Ga", 0.3338, 0.0005, 0.5334], ["Ga", 0.1658, 0.1664, 0.5347], ["Ga", 0.3342, 0.5012, 0.5345], ["Ga", 0.4985, 0.8337, 0.5339], ["Ga", 0.501, 0.3339, 0.5344], ["Ga", 0.668, 0.6663, 0.5338], ["Ga", 0.834, 1.0, 0.5351], ["Ga", 0.668, 0.1673, 0.5344], ["Ga", 0.8346, 0.5035, 0.5353], ["Ga", 0.9983, 0.8324, 0.5346], ["Ga", 0.9994, 0.3333, 0.5345], ["N", 0.0, 0.5, 0.5211], ["N", 0.1667, 0.8333, 0.5211], ["N", 0.0, 0.0, 0.5211], ["N", 0.1667, 0.3333, 0.5211], ["N", 0.3333, 0.6667, 0.5211], ["N", 0.3333, 0.1667, 0.5211], ["N", 0.5, 0.5, 0.5211], ["N", 0.6667, 0.8333, 0.5211], ["N", 0.5, 0.0, 0.5211], ["N", 0.6667, 0.3333, 0.5211], ["N", 0.8333, 0.6667, 0.5211], ["N", 0.8333, 0.1667, 0.5211], ["Ga", 0.0, 0.5, 0.48], ["Ga", 0.1667, 0.8333, 0.48], ["Ga", 0.0, 0.0, 0.48], ["Ga", 0.1667, 0.3333, 0.48], ["Ga", 0.3333, 0.6667, 0.48], ["Ga", 0.3333, 0.1667, 0.48], ["Ga", 0.5, 0.5, 0.48], ["Ga", 0.6667, 0.8333, 0.48], ["Ga", 0.5, 0.0, 0.48], ["Ga", 0.6667, 0.3333, 0.48], ["Ga", 0.8333, 0.6667, 0.48], ["Ga", 0.8333, 0.1667, 0.48], ["N", 0.1667, 0.6667, 0.4665], ["N", 0.3333, 1.0, 0.4665], ["N", 0.1667, 0.1667, 0.4665], ["N", 0.3333, 0.5, 0.4665], ["N", 0.5, 0.8333, 0.4665], ["N", 0.5, 0.3333, 0.4665], ["N", 0.6667, 0.6667, 0.4665], ["N", 0.8333, 1.0, 0.4665], ["N", 0.6667, 0.1667, 0.4665], ["N", 0.8333, 0.5, 0.4665], ["N", 0.0, 0.8333, 0.4665], ["N", 1.0, 0.3333, 0.4665], ["Ga", 0.1667, 0.6667, 0.4254], ["Ga", 0.3333, 1.0, 0.4254], ["Ga", 0.1667, 0.1667, 0.4254], ["Ga", 0.3333, 0.5, 0.4254], ["Ga", 0.5, 0.8333, 0.4254], ["Ga", 0.5, 0.3333, 0.4254], ["Ga", 0.6667, 0.6667, 0.4254], ["Ga", 0.8333, 1.0, 0.4254], ["Ga", 0.6667, 0.1667, 0.4254], ["Ga", 0.8333, 0.5, 0.4254], ["Ga", 0.0, 0.8333, 0.4254], ["Ga", 1.0, 0.3333, 0.4254], ["N", 0.0, 0.5, 0.412], ["N", 0.1667, 0.8333, 0.412], ["N", 0.0, 0.0, 0.412], ["N", 0.1667, 0.3333, 0.412], ["N", 0.3333, 0.6667, 0.412], ["N", 0.3333, 0.1667, 0.412], ["N", 0.5, 0.5, 0.412], ["N", 0.6667, 0.8333, 0.412], ["N", 0.5, 0.0, 0.412], ["N", 0.6667, 0.3333, 0.412], ["N", 0.8333, 0.6667, 0.412], ["N", 0.8333, 0.1667, 0.412], ["Ga", 0.0, 0.5, 0.3709], ["Ga", 0.1667, 0.8333, 0.3709], ["Ga", 0.0, 0.0, 0.3709], ["Ga", 0.1667, 0.3333, 0.3709], ["Ga", 0.3333, 0.6667, 0.3709], ["Ga", 0.3333, 0.1667, 0.3709], ["Ga", 0.5, 0.5, 0.3709], ["Ga", 0.6667, 0.8333, 0.3709], ["Ga", 0.5, 0.0, 0.3709], ["Ga", 0.6667, 0.3333, 0.3709], ["Ga", 0.8333, 0.6667, 0.3709], ["Ga", 0.8333, 0.1667, 0.3709], ["N", 0.1667, 0.6667, 0.3575], ["N", 0.3333, 1.0, 0.3575], ["N", 0.1667, 0.1667, 0.3575], ["N", 0.3333, 0.5, 0.3575], ["N", 0.5, 0.8333, 0.3575], ["N", 0.5, 0.3333, 0.3575], ["N", 0.6667, 0.6667, 0.3575], ["N", 0.8333, 1.0, 0.3575], ["N", 0.6667, 0.1667, 0.3575], ["N", 0.8333, 0.5, 0.3575], ["N", 0.0, 0.8333, 0.3575], ["N", 1.0, 0.3333, 0.3575], ["H", 0.3333, 1.0, 0.3361], ["H", 0.1667, 0.1667, 0.3361], ["H", 0.3333, 0.5, 0.3361], ["H", 0.5, 0.8333, 0.3361], ["H", 0.6667, 0.6667, 0.3361], ["H", 0.6667, 0.1667, 0.3361], ["H", 0.8333, 0.5, 0.3361], ["H", 0.0, 0.8333, 0.3361], ["H", 1.0, 0.3333, 0.3361], ["Ga", 0.998, 0.4973, 1.0], ["Ga", 0.163, 0.8322, 0.0019], ["Ga", 0.9971, 0.9976, 0.0027], ["Ga", 0.1633, 0.3295, 0.0012], ["Ga", 0.3248, 0.6611, 0.9973], ["Ga", 0.3298, 0.1716, 0.0004], ["Ga", 0.506, 0.5154, 0.9999], ["Ga", 0.6505, 0.8091, 0.9988], ["Ga", 0.495, 0.9973, 0.9968], ["Ga", 0.6655, 0.3335, 0.0007], ["Ga", 0.8372, 0.6675, 0.0019], ["Ga", 0.8291, 0.1644, 0.9996], ["N", 0.1629, 0.6644, 0.0132], ["N", 0.3337, 0.003, 0.0118], ["N", 0.1627, 0.1634, 0.0153], ["N", 0.3311, 0.4977, 0.0133], ["N", 0.4947, 0.8312, 0.0112], ["N", 0.5009, 0.3406, 0.012], ["N", 0.6743, 0.6659, 0.0162], ["N", 0.8214, 0.9909, 0.0109], ["N", 0.6591, 0.1612, 0.0128], ["N", 0.8327, 0.4989, 0.014], ["N", 0.9997, 0.833, 0.0161], ["N", 0.9969, 0.3297, 0.0138], ["Ga", 0.1664, 0.6657, 0.0542], ["Ga", 0.3342, 0.0008, 0.0538], ["Ga", 0.1665, 0.1664, 0.0553], ["Ga", 0.3332, 0.4999, 0.0541], ["Ga", 0.4992, 0.8333, 0.0532], ["Ga", 0.5007, 0.3354, 0.0539], ["Ga", 0.6679, 0.6668, 0.0558], ["Ga", 0.8308, 0.9984, 0.0536], ["Ga", 0.6651, 0.1652, 0.0539], ["Ga", 0.8336, 0.5002, 0.0546], ["Ga", 0.9998, 0.8329, 0.0558], ["Ga", 0.9997, 0.333, 0.0545], ["N", 0.0, 0.5, 0.068], ["N", 0.1667, 0.8333, 0.068], ["N", 0.0, 0.0, 0.068], ["N", 0.1667, 0.3333, 0.068], ["N", 0.3333, 0.6667, 0.068], ["N", 0.3333, 0.1667, 0.068], ["N", 0.5, 0.5, 0.068], ["N", 0.6667, 0.8333, 0.068], ["N", 0.5, 0.0, 0.068], ["N", 0.6667, 0.3333, 0.068], ["N", 0.8333, 0.6667, 0.068], ["N", 0.8333, 0.1667, 0.068], ["Ga", 0.0, 0.5, 0.109], ["Ga", 0.1667, 0.8333, 0.109], ["Ga", 0.0, 0.0, 0.109], ["Ga", 0.1667, 0.3333, 0.109], ["Ga", 0.3333, 0.6667, 0.109], ["Ga", 0.3333, 0.1667, 0.109], ["Ga", 0.5, 0.5, 0.109], ["Ga", 0.6667, 0.8333, 0.109], ["Ga", 0.5, 0.0, 0.109], ["Ga", 0.6667, 0.3333, 0.109], ["Ga", 0.8333, 0.6667, 0.109], ["Ga", 0.8333, 0.1667, 0.109], ["N", 0.1667, 0.6667, 0.1225], ["N", 0.3333, 1.0, 0.1225], ["N", 0.1667, 0.1667, 0.1225], ["N", 0.3333, 0.5, 0.1225], ["N", 0.5, 0.8333, 0.1225], ["N", 0.5, 0.3333, 0.1225], ["N", 0.6667, 0.6667, 0.1225], ["N", 0.8333, 1.0, 0.1225], ["N", 0.6667, 0.1667, 0.1225], ["N", 0.8333, 0.5, 0.1225], ["N", 0.0, 0.8333, 0.1225], ["N", 1.0, 0.3333, 0.1225], ["Ga", 0.1667, 0.6667, 0.1636], ["Ga", 0.3333, 1.0, 0.1636], ["Ga", 0.1667, 0.1667, 0.1636], ["Ga", 0.3333, 0.5, 0.1636], ["Ga", 0.5, 0.8333, 0.1636], ["Ga", 0.5, 0.3333, 0.1636], ["Ga", 0.6667, 0.6667, 0.1636], ["Ga", 0.8333, 1.0, 0.1636], ["Ga", 0.6667, 0.1667, 0.1636], ["Ga", 0.8333, 0.5, 0.1636], ["Ga", 0.0, 0.8333, 0.1636], ["Ga", 1.0, 0.3333, 0.1636], ["N", 0.0, 0.5, 0.177], ["N", 0.1667, 0.8333, 0.177], ["N", 0.0, 0.0, 0.177], ["N", 0.1667, 0.3333, 0.177], ["N", 0.3333, 0.6667, 0.177], ["N", 0.3333, 0.1667, 0.177], ["N", 0.5, 0.5, 0.177], ["N", 0.6667, 0.8333, 0.177], ["N", 0.5, 0.0, 0.177], ["N", 0.6667, 0.3333, 0.177], ["N", 0.8333, 0.6667, 0.177], ["N", 0.8333, 0.1667, 0.177], ["Ga", 0.0, 0.5, 0.2181], ["Ga", 0.1667, 0.8333, 0.2181], ["Ga", 0.0, 0.0, 0.2181], ["Ga", 0.1667, 0.3333, 0.2181], ["Ga", 0.3333, 0.6667, 0.2181], ["Ga", 0.3333, 0.1667, 0.2181], ["Ga", 0.5, 0.5, 0.2181], ["Ga", 0.6667, 0.8333, 0.2181], ["Ga", 0.5, 0.0, 0.2181], ["Ga", 0.6667, 0.3333, 0.2181], ["Ga", 0.8333, 0.6667, 0.2181], ["Ga", 0.8333, 0.1667, 0.2181], ["N", 0.1667, 0.6667, 0.2315], ["N", 0.3333, 1.0, 0.2315], ["N", 0.1667, 0.1667, 0.2315], ["N", 0.3333, 0.5, 0.2315], ["N", 0.5, 0.8333, 0.2315], ["N", 0.5, 0.3333, 0.2315], ["N", 0.6667, 0.6667, 0.2315], ["N", 0.8333, 1.0, 0.2315], ["N", 0.6667, 0.1667, 0.2315], ["N", 0.8333, 0.5, 0.2315], ["N", 0.0, 0.8333, 0.2315], ["N", 1.0, 0.3333, 0.2315], ["H", 0.3333, 1.0, 0.2529], ["H", 0.1667, 0.1667, 0.2529], ["H", 0.3333, 0.5, 0.2529], ["H", 0.5, 0.8333, 0.2529], ["H", 0.6667, 0.6667, 0.2529], ["H", 0.6667, 0.1667, 0.2529], ["H", 0.8333, 0.5, 0.2529], ["H", 0.0, 0.8333, 0.2529], ["H", 1.0, 0.3333, 0.2529], ["Al", 0.4203, 0.6017, 0.944], ["Al", 0.0958, 0.2459, 0.8371], ["O", 0.4025, 0.1997, 0.8063], ["O", 0.9683, 0.233, 0.6751], ["O", 0.8608, 0.7027, 0.9628], ["O", 0.5105, 0.8259, 0.709], ["O", 0.9845, 0.9485, 0.7867], ["O", 0.8271, 0.4546, 0.7584], ["O", 0.2409, 0.6139, 0.8871], ["O", 0.629, 0.9772, 0.7569], ["P", 0.8999, 0.3782, 0.8495], ["P", 0.4374, 0.9937, 0.9254], ["O", 0.0026, 0.4609, 0.8748], ["O", 0.958, 0.4629, 0.9621], ["O", 0.3426, 0.755, 0.7608], ["O", 0.0189, 0.4759, 0.6268], ["O", 0.6008, 0.3693, 0.8951], ["O", 0.1436, 0.2796, 0.9639], ["O", 0.7392, 0.22, 0.6677], ["P", 0.235, 0.6314, 0.7781], ["O", 0.531, 0.0927, 0.7262], ["Al", 0.4433, 0.0774, 0.7922], ["O", 0.1342, 0.9737, 0.8762], ["O", 0.2625, 0.2407, 0.8443], ["O", 0.2625, 0.9459, 0.7136], ["O", 0.3583, 0.0255, 0.6685], ["P", 0.1559, 0.4875, 0.637], ["O", 0.0065, 0.4202, 0.7117], ["O", 0.9514, 0.2935, 0.8339], ["P", 0.0831, 0.3678, 0.6936], ["P", 0.8263, 0.3322, 0.9515], ["O", 0.5405, 0.2529, 0.6602], ["O", 0.1674, 0.3611, 0.6267], ["O", 0.5713, 0.3901, 0.7614], ["O", 0.0146, 0.8583, 0.9222], ["O", 0.1913, 0.182, 0.9201], ["Al", 0.6426, 0.8342, 0.6896], ["O", 0.3685, 0.0937, 0.8538], ["O", 0.2807, 0.6246, 0.6276], ["O", 0.5283, 0.3486, 0.8452], ["P", 0.257, 0.2754, 0.946], ["O", 0.6106, 0.1749, 0.7765], ["O", 0.529, 0.5219, 0.6262], ["O", 0.8418, 0.144, 0.629], ["O", 0.089, 0.5681, 0.7665], ["P", 0.9946, 0.94, 0.8171], ["O", 0.556, 0.656, 0.97], ["O", 0.1629, 0.302, 0.8031], ["P", 0.6459, 0.6586, 0.7333], ["O", 0.245, 0.7595, 0.6791], ["O", 0.4813, 0.5033, 0.878], ["O", 0.73, 0.3541, 0.6255], ["P", 0.2396, 0.886, 0.6825], ["O", 0.7507, 0.0007, 0.6729], ["O", 0.2823, 0.518, 0.7743], ["O", 0.3737, 0.8487, 0.9085], ["O", 0.3291, 0.2081, 0.9628], ["P", 0.6093, 0.6777, 0.635], ["Al", 0.4313, 0.363, 0.7388], ["Al", 0.6809, 0.2681, 0.8964], ["O", 0.505, 0.0574, 0.626], ["O", 0.7251, 0.5657, 0.8604], ["Al", 0.8259, 0.6076, 0.8301], ["O", 0.8231, 0.197, 0.9615], ["O", 0.5493, 0.7584, 0.6185], ["O", 0.9557, 0.7036, 0.6288], ["P", 0.2158, 0.9583, 0.8528], ["O", 0.1565, 0.9659, 0.8238], ["O", 0.2021, 0.8779, 0.624], ["P", 0.8242, 0.1456, 0.6605], ["O", 0.0476, 0.3152, 0.7595], ["O", 0.5773, 0.7051, 0.7555], ["O", 0.1087, 0.3948, 0.9163], ["O", 0.1258, 0.8263, 0.964], ["O", 0.4756, 0.6963, 0.9113], ["O", 0.0304, 0.9659, 0.6286], ["P", 0.1293, 0.4466, 0.8877], ["P", 0.9967, 0.8339, 0.9537], ["O", 0.1668, 0.3766, 0.8648], ["P", 0.7239, 0.4977, 0.7675], ["Al", 0.9513, 0.4001, 0.7481], ["P", 0.6517, 0.121, 0.7511], ["O", 0.8991, 0.4941, 0.832], ["O", 0.7688, 0.4629, 0.6752], ["P", 0.5824, 0.4585, 0.8724], ["O", 0.7915, 0.2225, 0.7393], ["O", 0.6926, 0.3313, 0.9624], ["Al", 0.5053, 0.8099, 0.7445], ["O", 0.3378, 0.0314, 0.761], ["O", 0.9908, 0.0548, 0.8349], ["O", 0.3209, 0.0261, 0.9221], ["O", 0.7564, 0.6287, 0.7479], ["O", 0.3015, 0.6349, 0.9604], ["O", 0.3869, 0.2056, 0.7206], ["O", 0.472, 0.9787, 0.9558], ["P", 0.708, 0.3416, 0.6571], ["O", 0.2303, 0.8302, 0.8543], ["O", 0.7608, 0.7473, 0.6244], ["P", 0.3847, 0.2277, 0.8366], ["P", 0.3927, 0.735, 0.892], ["O", 0.7301, 0.7734, 0.7123], ["P", 0.4347, 0.1208, 0.6431], ["P", 0.381, 0.0737, 0.7311], ["O", 0.2499, 0.6664, 0.8095], ["P", 0.0631, 0.8509, 0.6373], ["O", 0.1853, 0.334, 0.7047], ["O", 0.1519, 0.4846, 0.6695], ["O", 0.7408, 0.5491, 0.7974], ["O", 0.8199, 0.3336, 0.9197], ["O", 0.9101, 0.7922, 0.8305], ["O", 0.2782, 0.3116, 0.7576], ["Al", 0.352, 0.8067, 0.8332], ["O", 0.371, 0.4243, 0.9386], ["O", 0.4475, 0.7878, 0.8626], ["O", 0.7569, 0.283, 0.863], ["O", 0.5293, 0.5216, 0.7202], ["Al", 0.1642, 0.0163, 0.9118], ["O", 0.0006, 0.9679, 0.9648], ["O", 0.5651, 0.0965, 0.9086], ["O", 0.5939, 0.6965, 0.6657], ["P", 0.1842, 0.3514, 0.7735], ["O", 0.0995, 0.8772, 0.6705], ["O", 0.4364, 0.9509, 0.8129], ["O", 0.3458, 0.1644, 0.6267]]}, "structure_after_r2scan": {"lattice_angstrom": [[9.567, 5.524, 0.0], [-9.567, 5.524, 0.0], [0.0, 0.0, 47.635]], "sites_fractional": [["Ga", 0.0012, 0.5031, 0.5896], ["Ga", 0.172, 0.8362, 0.5859], ["Ga", 0.0025, 0.9959, 0.5905], ["Ga", 0.1688, 0.3368, 0.5881], ["Ga", 0.3358, 0.6675, 0.5892], ["Ga", 0.3354, 0.1682, 0.5877], ["Ga", 0.5033, 0.5042, 0.5875], ["Ga", 0.6628, 0.8316, 0.5863], ["Ga", 0.5011, 0.0067, 0.5877], ["Ga", 0.6756, 0.3381, 0.5884], ["Ga", 0.8379, 0.6746, 0.5943], ["Ga", 0.8373, 0.1673, 0.5901], ["N", 0.1688, 0.6675, 0.5753], ["N", 0.3375, 0.0059, 0.5736], ["N", 0.1667, 0.1673, 0.577], ["N", 0.3355, 0.5018, 0.5746], ["N", 0.4957, 0.8383, 0.575], ["N", 0.5053, 0.3356, 0.5763], ["N", 0.6699, 0.6683, 0.5739], ["N", 0.8367, 1.0, 0.577], ["N", 0.6728, 0.1691, 0.5757], ["N", 0.838, 0.509, 0.5768], ["N", 0.0011, 0.8338, 0.5751], ["N", 0.9991, 0.3332, 0.5756], ["Ga", 0.1668, 0.6662, 0.5345], ["Ga", 0.3341, 0.0007, 0.5335], ["Ga", 0.166, 0.1663, 0.5349], ["Ga", 0.3339, 0.5006, 0.5342], ["Ga", 0.4986, 0.8336, 0.5341], ["Ga", 0.5013, 0.3342, 0.5346], ["Ga", 0.668, 0.6665, 0.5342], ["Ga", 0.8345, 0.0003, 0.5351], ["Ga", 0.668, 0.1671, 0.5345], ["Ga", 0.8349, 0.5034, 0.5354], ["Ga", 0.9982, 0.8323, 0.5347], ["Ga", 0.9994, 0.3332, 0.5347], ["N", 0.0, 0.5, 0.5211], ["N", 0.1667, 0.8333, 0.5211], ["N", 0.0, 0.0, 0.5211], ["N", 0.1667, 0.3333, 0.5211], ["N", 0.3333, 0.6667, 0.5211], ["N", 0.3333, 0.1667, 0.5211], ["N", 0.5, 0.5, 0.5211], ["N", 0.6667, 0.8333, 0.5211], ["N", 0.5, 0.0, 0.5211], ["N", 0.6667, 0.3333, 0.5211], ["N", 0.8333, 0.6667, 0.5211], ["N", 0.8333, 0.1667, 0.5211], ["Ga", 0.0, 0.5, 0.48], ["Ga", 0.1667, 0.8333, 0.48], ["Ga", 0.0, 0.0, 0.48], ["Ga", 0.1667, 0.3333, 0.48], ["Ga", 0.3333, 0.6667, 0.48], ["Ga", 0.3333, 0.1667, 0.48], ["Ga", 0.5, 0.5, 0.48], ["Ga", 0.6667, 0.8333, 0.48], ["Ga", 0.5, 0.0, 0.48], ["Ga", 0.6667, 0.3333, 0.48], ["Ga", 0.8333, 0.6667, 0.48], ["Ga", 0.8333, 0.1667, 0.48], ["N", 0.1667, 0.6667, 0.4665], ["N", 0.3333, 1.0, 0.4665], ["N", 0.1667, 0.1667, 0.4665], ["N", 0.3333, 0.5, 0.4665], ["N", 0.5, 0.8333, 0.4665], ["N", 0.5, 0.3333, 0.4665], ["N", 0.6667, 0.6667, 0.4665], ["N", 0.8333, 1.0, 0.4665], ["N", 0.6667, 0.1667, 0.4665], ["N", 0.8333, 0.5, 0.4665], ["N", 0.0, 0.8333, 0.4665], ["N", 1.0, 0.3333, 0.4665], ["Ga", 0.1667, 0.6667, 0.4254], ["Ga", 0.3333, 1.0, 0.4254], ["Ga", 0.1667, 0.1667, 0.4254], ["Ga", 0.3333, 0.5, 0.4254], ["Ga", 0.5, 0.8333, 0.4254], ["Ga", 0.5, 0.3333, 0.4254], ["Ga", 0.6667, 0.6667, 0.4254], ["Ga", 0.8333, 1.0, 0.4254], ["Ga", 0.6667, 0.1667, 0.4254], ["Ga", 0.8333, 0.5, 0.4254], ["Ga", 0.0, 0.8333, 0.4254], ["Ga", 1.0, 0.3333, 0.4254], ["N", 0.0, 0.5, 0.412], ["N", 0.1667, 0.8333, 0.412], ["N", 0.0, 0.0, 0.412], ["N", 0.1667, 0.3333, 0.412], ["N", 0.3333, 0.6667, 0.412], ["N", 0.3333, 0.1667, 0.412], ["N", 0.5, 0.5, 0.412], ["N", 0.6667, 0.8333, 0.412], ["N", 0.5, 0.0, 0.412], ["N", 0.6667, 0.3333, 0.412], ["N", 0.8333, 0.6667, 0.412], ["N", 0.8333, 0.1667, 0.412], ["Ga", 0.0, 0.5, 0.3709], ["Ga", 0.1667, 0.8333, 0.3709], ["Ga", 0.0, 0.0, 0.3709], ["Ga", 0.1667, 0.3333, 0.3709], ["Ga", 0.3333, 0.6667, 0.3709], ["Ga", 0.3333, 0.1667, 0.3709], ["Ga", 0.5, 0.5, 0.3709], ["Ga", 0.6667, 0.8333, 0.3709], ["Ga", 0.5, 0.0, 0.3709], ["Ga", 0.6667, 0.3333, 0.3709], ["Ga", 0.8333, 0.6667, 0.3709], ["Ga", 0.8333, 0.1667, 0.3709], ["N", 0.1667, 0.6667, 0.3575], ["N", 0.3333, 1.0, 0.3575], ["N", 0.1667, 0.1667, 0.3575], ["N", 0.3333, 0.5, 0.3575], ["N", 0.5, 0.8333, 0.3575], ["N", 0.5, 0.3333, 0.3575], ["N", 0.6667, 0.6667, 0.3575], ["N", 0.8333, 1.0, 0.3575], ["N", 0.6667, 0.1667, 0.3575], ["N", 0.8333, 0.5, 0.3575], ["N", 0.0, 0.8333, 0.3575], ["N", 1.0, 0.3333, 0.3575], ["H", 0.3333, 1.0, 0.3361], ["H", 0.1667, 0.1667, 0.3361], ["H", 0.3333, 0.5, 0.3361], ["H", 0.5, 0.8333, 0.3361], ["H", 0.6667, 0.6667, 0.3361], ["H", 0.6667, 0.1667, 0.3361], ["H", 0.8333, 0.5, 0.3361], ["H", 0.0, 0.8333, 0.3361], ["H", 1.0, 0.3333, 0.3361], ["Ga", 0.997, 0.4962, 0.9999], ["Ga", 0.1629, 0.8316, 0.0019], ["Ga", 0.997, 0.997, 0.0027], ["Ga", 0.1632, 0.3287, 0.0013], ["Ga", 0.3248, 0.6604, 0.9974], ["Ga", 0.3296, 0.1708, 0.0006], ["Ga", 0.5061, 0.5152, 0.9998], ["Ga", 0.6506, 0.8094, 0.9987], ["Ga", 0.4946, 0.9964, 0.9968], ["Ga", 0.6649, 0.3327, 0.0007], ["Ga", 0.8367, 0.6671, 0.002], ["Ga", 0.8289, 0.1639, 0.9998], ["N", 0.1623, 0.6634, 0.0131], ["N", 0.3335, 0.0023, 0.0119], ["N", 0.1625, 0.1627, 0.0154], ["N", 0.3311, 0.497, 0.0134], ["N", 0.4946, 0.8308, 0.0114], ["N", 0.5008, 0.3402, 0.0121], ["N", 0.674, 0.666, 0.0163], ["N", 0.8218, 0.991, 0.0111], ["N", 0.6587, 0.1605, 0.0129], ["N", 0.8323, 0.4985, 0.014], ["N", 0.9994, 0.8324, 0.0162], ["N", 0.9971, 0.3295, 0.0138], ["Ga", 0.1662, 0.6656, 0.0541], ["Ga", 0.3342, 0.0007, 0.0538], ["Ga", 0.1664, 0.1664, 0.0553], ["Ga", 0.3332, 0.4998, 0.0541], ["Ga", 0.4992, 0.8334, 0.0532], ["Ga", 0.5007, 0.3355, 0.0538], ["Ga", 0.6679, 0.6668, 0.0558], ["Ga", 0.8307, 0.9983, 0.0535], ["Ga", 0.6649, 0.165, 0.054], ["Ga", 0.8336, 0.5003, 0.0546], ["Ga", 0.9997, 0.8329, 0.0558], ["Ga", 0.9999, 0.3331, 0.0545], ["N", 0.0, 0.5, 0.068], ["N", 0.1667, 0.8333, 0.068], ["N", 0.0, 0.0, 0.068], ["N", 0.1667, 0.3333, 0.068], ["N", 0.3333, 0.6667, 0.068], ["N", 0.3333, 0.1667, 0.068], ["N", 0.5, 0.5, 0.068], ["N", 0.6667, 0.8333, 0.068], ["N", 0.5, 0.0, 0.068], ["N", 0.6667, 0.3333, 0.068], ["N", 0.8333, 0.6667, 0.068], ["N", 0.8333, 0.1667, 0.068], ["Ga", 0.0, 0.5, 0.109], ["Ga", 0.1667, 0.8333, 0.109], ["Ga", 0.0, 0.0, 0.109], ["Ga", 0.1667, 0.3333, 0.109], ["Ga", 0.3333, 0.6667, 0.109], ["Ga", 0.3333, 0.1667, 0.109], ["Ga", 0.5, 0.5, 0.109], ["Ga", 0.6667, 0.8333, 0.109], ["Ga", 0.5, 0.0, 0.109], ["Ga", 0.6667, 0.3333, 0.109], ["Ga", 0.8333, 0.6667, 0.109], ["Ga", 0.8333, 0.1667, 0.109], ["N", 0.1667, 0.6667, 0.1225], ["N", 0.3333, 1.0, 0.1225], ["N", 0.1667, 0.1667, 0.1225], ["N", 0.3333, 0.5, 0.1225], ["N", 0.5, 0.8333, 0.1225], ["N", 0.5, 0.3333, 0.1225], ["N", 0.6667, 0.6667, 0.1225], ["N", 0.8333, 1.0, 0.1225], ["N", 0.6667, 0.1667, 0.1225], ["N", 0.8333, 0.5, 0.1225], ["N", 0.0, 0.8333, 0.1225], ["N", 1.0, 0.3333, 0.1225], ["Ga", 0.1667, 0.6667, 0.1636], ["Ga", 0.3333, 1.0, 0.1636], ["Ga", 0.1667, 0.1667, 0.1636], ["Ga", 0.3333, 0.5, 0.1636], ["Ga", 0.5, 0.8333, 0.1636], ["Ga", 0.5, 0.3333, 0.1636], ["Ga", 0.6667, 0.6667, 0.1636], ["Ga", 0.8333, 1.0, 0.1636], ["Ga", 0.6667, 0.1667, 0.1636], ["Ga", 0.8333, 0.5, 0.1636], ["Ga", 0.0, 0.8333, 0.1636], ["Ga", 1.0, 0.3333, 0.1636], ["N", 0.0, 0.5, 0.177], ["N", 0.1667, 0.8333, 0.177], ["N", 0.0, 0.0, 0.177], ["N", 0.1667, 0.3333, 0.177], ["N", 0.3333, 0.6667, 0.177], ["N", 0.3333, 0.1667, 0.177], ["N", 0.5, 0.5, 0.177], ["N", 0.6667, 0.8333, 0.177], ["N", 0.5, 0.0, 0.177], ["N", 0.6667, 0.3333, 0.177], ["N", 0.8333, 0.6667, 0.177], ["N", 0.8333, 0.1667, 0.177], ["Ga", 0.0, 0.5, 0.2181], ["Ga", 0.1667, 0.8333, 0.2181], ["Ga", 0.0, 0.0, 0.2181], ["Ga", 0.1667, 0.3333, 0.2181], ["Ga", 0.3333, 0.6667, 0.2181], ["Ga", 0.3333, 0.1667, 0.2181], ["Ga", 0.5, 0.5, 0.2181], ["Ga", 0.6667, 0.8333, 0.2181], ["Ga", 0.5, 0.0, 0.2181], ["Ga", 0.6667, 0.3333, 0.2181], ["Ga", 0.8333, 0.6667, 0.2181], ["Ga", 0.8333, 0.1667, 0.2181], ["N", 0.1667, 0.6667, 0.2315], ["N", 0.3333, 1.0, 0.2315], ["N", 0.1667, 0.1667, 0.2315], ["N", 0.3333, 0.5, 0.2315], ["N", 0.5, 0.8333, 0.2315], ["N", 0.5, 0.3333, 0.2315], ["N", 0.6667, 0.6667, 0.2315], ["N", 0.8333, 1.0, 0.2315], ["N", 0.6667, 0.1667, 0.2315], ["N", 0.8333, 0.5, 0.2315], ["N", 0.0, 0.8333, 0.2315], ["N", 1.0, 0.3333, 0.2315], ["H", 0.3333, 1.0, 0.2529], ["H", 0.1667, 0.1667, 0.2529], ["H", 0.3333, 0.5, 0.2529], ["H", 0.5, 0.8333, 0.2529], ["H", 0.6667, 0.6667, 0.2529], ["H", 0.6667, 0.1667, 0.2529], ["H", 0.8333, 0.5, 0.2529], ["H", 0.0, 0.8333, 0.2529], ["H", 1.0, 0.3333, 0.2529], ["Al", 0.4204, 0.5997, 0.944], ["Al", 0.0928, 0.2416, 0.8375], ["O", 0.4041, 0.1979, 0.8061], ["O", 0.9757, 0.238, 0.6748], ["O", 0.861, 0.7012, 0.9629], ["O", 0.5185, 0.8278, 0.7092], ["O", 0.9707, 0.9386, 0.788], ["O", 0.8315, 0.4559, 0.7597], ["O", 0.2424, 0.6079, 0.8852], ["O", 0.6364, 0.9809, 0.7566], ["P", 0.8989, 0.375, 0.8501], ["P", 0.4341, 0.9881, 0.9253], ["O", 0.0002, 0.4552, 0.8758], ["O", 0.9541, 0.46, 0.9622], ["O", 0.3497, 0.7561, 0.7611], ["O", 0.0307, 0.4819, 0.6272], ["O", 0.595, 0.3597, 0.8955], ["O", 0.1434, 0.2773, 0.9641], ["O", 0.7392, 0.2103, 0.6674], ["P", 0.2397, 0.6334, 0.7781], ["O", 0.535, 0.0953, 0.7263], ["Al", 0.4482, 0.0776, 0.7924], ["O", 0.1336, 0.9718, 0.8761], ["O", 0.2624, 0.2397, 0.8436], ["O", 0.2681, 0.9457, 0.7136], ["O", 0.3623, 0.0353, 0.6691], ["P", 0.1672, 0.4916, 0.6371], ["O", 0.0136, 0.4244, 0.7114], ["O", 0.9507, 0.2918, 0.8342], ["P", 0.0907, 0.3715, 0.6937], ["P", 0.8232, 0.3286, 0.9515], ["O", 0.5499, 0.2579, 0.6599], ["O", 0.1747, 0.3633, 0.6268], ["O", 0.5744, 0.3887, 0.7623], ["O", 0.0143, 0.8568, 0.9222], ["O", 0.1909, 0.1804, 0.9202], ["Al", 0.6496, 0.833, 0.6902], ["O", 0.3665, 0.0916, 0.8536], ["O", 0.2936, 0.6279, 0.6273], ["O", 0.5273, 0.3459, 0.8454], ["P", 0.2565, 0.2727, 0.9462], ["O", 0.6149, 0.1754, 0.7766], ["O", 0.5043, 0.5279, 0.6261], ["O", 0.8504, 0.1418, 0.6292], ["O", 0.0948, 0.5716, 0.7659], ["P", 0.9884, 0.9343, 0.8183], ["O", 0.5564, 0.6562, 0.97], ["O", 0.1583, 0.2998, 0.8034], ["P", 0.6498, 0.6597, 0.7346], ["O", 0.2599, 0.7684, 0.6776], ["O", 0.4791, 0.4973, 0.8792], ["O", 0.7392, 0.3492, 0.6252], ["P", 0.2477, 0.8905, 0.6822], ["O", 0.7641, 0.9999, 0.6737], ["O", 0.2849, 0.5181, 0.7753], ["O", 0.3667, 0.8403, 0.9093], ["O", 0.3263, 0.2032, 0.963], ["P", 0.6129, 0.6759, 0.6364], ["Al", 0.4339, 0.3631, 0.7399], ["Al", 0.6774, 0.2606, 0.8964], ["O", 0.5067, 0.059, 0.6263], ["O", 0.7234, 0.5602, 0.8619], ["Al", 0.8242, 0.6042, 0.8314], ["O", 0.8212, 0.1946, 0.9618], ["O", 0.5911, 0.7905, 0.6221], ["O", 0.9733, 0.7041, 0.6279], ["P", 0.2141, 0.9563, 0.8525], ["O", 0.1523, 0.9618, 0.8238], ["O", 0.2117, 0.8921, 0.6237], ["P", 0.8319, 0.1432, 0.6607], ["O", 0.0508, 0.3174, 0.7593], ["O", 0.5831, 0.7088, 0.7565], ["O", 0.112, 0.401, 0.9177], ["O", 0.1253, 0.825, 0.9641], ["O", 0.4737, 0.693, 0.9112], ["O", 0.024, 0.9589, 0.629], ["P", 0.1274, 0.4421, 0.8884], ["P", 0.9965, 0.8325, 0.9537], ["O", 0.1589, 0.3624, 0.8667], ["P", 0.7265, 0.4969, 0.7686], ["Al", 0.9564, 0.4036, 0.748], ["P", 0.6568, 0.124, 0.7509], ["O", 0.8994, 0.493, 0.8332], ["O", 0.7844, 0.4593, 0.675], ["P", 0.5793, 0.452, 0.8731], ["O", 0.7955, 0.227, 0.739], ["O", 0.6894, 0.3275, 0.9625], ["Al", 0.5121, 0.813, 0.7447], ["O", 0.3418, 0.0298, 0.7612], ["O", 0.9883, 0.0508, 0.8362], ["O", 0.3198, 0.0236, 0.9219], ["O", 0.7593, 0.6288, 0.7493], ["O", 0.303, 0.6345, 0.9606], ["O", 0.3878, 0.2053, 0.7215], ["O", 0.4691, 0.9754, 0.9557], ["P", 0.7174, 0.3381, 0.657], ["O", 0.2307, 0.8293, 0.8542], ["O", 0.7573, 0.7044, 0.6273], ["P", 0.3841, 0.2258, 0.8362], ["P", 0.3907, 0.7316, 0.8919], ["O", 0.736, 0.7729, 0.7134], ["P", 0.4399, 0.126, 0.6433], ["P", 0.3845, 0.0743, 0.7315], ["O", 0.2521, 0.6686, 0.8095], ["P", 0.0693, 0.8523, 0.6372], ["O", 0.1912, 0.3363, 0.7051], ["O", 0.1636, 0.4888, 0.6696], ["O", 0.7404, 0.546, 0.7986], ["O", 0.8163, 0.328, 0.9198], ["O", 0.9073, 0.7882, 0.8325], ["O", 0.2808, 0.3114, 0.7587], ["Al", 0.3544, 0.808, 0.8333], ["O", 0.3719, 0.4219, 0.9395], ["O", 0.4491, 0.7905, 0.863], ["O", 0.7554, 0.2785, 0.8633], ["O", 0.5323, 0.5227, 0.7218], ["Al", 0.1634, 0.0146, 0.9116], ["O", 0.9994, 0.9658, 0.9649], ["O", 0.5625, 0.0877, 0.9082], ["O", 0.5978, 0.6912, 0.6672], ["P", 0.1854, 0.3517, 0.774], ["O", 0.1048, 0.8771, 0.6705], ["O", 0.4404, 0.952, 0.8133], ["O", 0.3538, 0.1733, 0.6269]]}, "definitions": "The barrier for holes is the channel's valence edge less the insulator's, and that for electrons is the insulator's conduction edge less the channel's. By our own rule, the glass's valence edge passes over one filled level for every 20 anions, which in oxides usually puts it 0.2 to 0.7 eV under the highest, and with nitrogen can put it further. Its conduction edge passes over up to as many empty levels that are spread over fewer than ten atoms.", "run_times": ["r²SCAN and HSE06 on the channel's crystal (4 atoms): 11 s on 16 vCPUs (Intel Xeon).", "melt, quench and vibrations of the glass with PET-MAD, 6 runs (115 atoms): 2,138 to 3,183 s each on 4 vCPUs (AMD EPYC).", "r²SCAN relaxation of the glass in the DFT code, 6 runs (115 atoms): 130 to 1,609 s each on 16 vCPUs (AMD EPYC, Intel Xeon).", "levels of the glass in the DFT code, once with HSE06 and twice with dielectric-dependent PBE0, 6 runs (115 atoms): 221 to 770 s each on 16 vCPUs (AMD EPYC, Intel Xeon).", "melt and quench of the insulator on the channel with PET-MAD, 10 runs (292 atoms): 754 to 2,223 s each on 16 vCPUs (AMD EPYC, Intel Xeon).", "r²SCAN relaxation of the stack in the DFT code, 10 runs (382 atoms): 511 to 1,239 s each on 16 vCPUs (AMD EPYC, Intel Xeon)."]}